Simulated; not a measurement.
{"formula": "C8H7ClN2", "space_group": "C2/c", "property": "Bader charges", "method": {"name": "r²SCAN+rVV10, with Bader's analysis of the density", "program": "our DFT code", "known_error": "In our tests on over 100 crystals, our DFT code's and VASP's mean charges of an element differed by 0.01 e in the median, and by about 0.3 e at most, in perchlorates, where our DFT code's match a calculation with all the electrons."}, "notes": ["Sites are numbered by element in the order of the structure's list, and are given only where an element's atoms differ by 0.05 e or more.", "A Bader charge is not an oxidation state: in a salt it's usually smaller, and in an alloy it also counts how the atoms share the space.", "Our own script averages the atoms' charges, and gives any maximum of the density on a bond between two like atoms of a non-metal or metalloid to those atoms.", "The remaining notes are on the crystal's structure and ground state.", "In a crystal of molecules, the gap in r²SCAN+rVV10 was typically 35 to 45% narrower than by G₀W₀ in our tests."], "structure": {"cell": {"a": 16.863, "b": 5.919, "c": 15.58, "beta": 101.09}, "sites": [["C", "8f", 0.048, 0.1648, 0.3925], ["C", "8f", 0.1072, 0.4926, 0.9573], ["C", "8f", 0.1635, 0.309, 0.6618], ["C", "8f", 0.1737, 0.107, 0.62], ["C", "8f", 0.1907, 0.2781, 0.3884], ["C", "8f", 0.2024, 0.074, 0.3476], ["C", "8f", 0.2243, 0.4695, 0.6773], ["C", "8f", 0.2467, 0.0637, 0.5949], ["H", "8f", -0.0028, 0.2367, 0.4169], ["H", "8f", 0.0314, 0.1424, 0.3218], ["H", "8f", 0.0644, 0.0025, 0.4241], ["H", "8f", 0.1259, 0.0173, 0.1067], ["H", "8f", 0.1551, 0.0521, 0.8351], ["H", "8f", 0.2149, 0.372, 0.2085], ["H", "8f", 0.2455, 0.4058, 0.9378], ["N", "8f", 0.1003, 0.3298, 0.997], ["N", "8f", 0.116, 0.323, 0.4128], ["Cl", "8f", 0.0728, 0.3595, 0.6961]], "relaxed_in": "r²SCAN+rVV10", "starting_structure": "a measured one from the Crystallography Open Database"}, "values": {"mean_charges_e": {"C": 0.3, "H": 0.08, "N": -1.35, "Cl": -0.27}, "charges_of_unlike_sites_e": {"C1": 0.28, "C2": 1.69, "C3": 0.04, "C4": 0.02, "C5": 0.35, "C6": -0.02, "C7": 0.02, "C8": -0.01, "H1": 0.1, "H2": 0.04, "H3": 0.1, "H4": 0.1, "H5": 0.08, "H6": 0.09, "H7": 0.08, "N1": -1.3, "N2": -1.39}, "mean_basin_volumes_Å3": {"C": 9.9, "H": 6.3, "N": 16.8, "Cl": 31.4}}, "ground_state": {"method": "r²SCAN+rVV10", "program": "our DFT code", "energy_above_hull_meV_per_atom": 330, "magnetic_order": "none"}, "notes_on_the_results": {"notes": ["The remaining notes are on the crystal's structure and ground state.", "Its volume ends 8% smaller than in the measured structure from which it began. The calculation leaves out thermal and zero-point expansion."]}, "run_times": {"this_property": ["Our DFT code, r²SCAN+rVV10 single point with Bader charges (72 atoms, 60 k-points): 63 s on 16 vCPUs (Intel Xeon)."]}}